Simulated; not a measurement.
{"formula": "AlN", "space_group": "P6_3mc", "property": "relaxed structure and ground state", "method": {"name": "BLYP", "program": "dft", "in_general": "The crystal is relaxed with density functional theory in a plane-wave PAW code, using BLYP, a GGA functional, with spin. DFT starts from a learned potential's guess (PET-MAD or PET-OMat) where that lies near the starting structure, and from the starting structure too where the guess goes far. A few collinear magnetic orders are tried wherever a moment survives, and the relaxation keeps the starting symmetry unless such an order lowers it. All this is at 0 K, for perfectly ordered crystals, without zero-point energy, spin–orbit coupling, a Hubbard U or long-range dispersion forces."}, "values": {"volume_Å3_per_atom": 10.8, "density_g_per_cm3": 3.15, "formation_energy_eV_per_atom": -1.543, "band_gap_eV": 4.21, "least_direct_gap_eV": 4.21, "magnetic_order": "none"}, "structure": {"cell": {"a": 3.142, "c": 5.053}, "sites": [["Al", "2b", "1/3", "2/3", 0], ["N", "2b", "1/3", "2/3", 0.3807]], "relaxed_in": "BLYP", "starting_structure": "a measured one from the Crystallography Open Database", "before_relaxation": {"space_group": "P6_3mc", "cell": {"a": 3.111, "c": 4.978}, "sites": [["Al", "2b", "1/3", "2/3", 0], ["N", "2b", "1/3", "2/3", 0.385]]}}, "measured": ["Measured at an unlisted temperature: a = 3.111 Å and c = 4.978 Å (Wyckoff, Crystal Structures, volume 1, 1963; COD 9008860). The relaxed volume is 3.5% larger. In the measured cell, the relaxed fractional coordinates put every atom within 0.02 Å of its measured place."], "notes_on_the_results": {"notes": ["Relaxed AlN: space group P6_3mc, 4 atoms in the primitive cell, 10.80 Å³ per atom, 3.15 g/cm³", "Neighbours: Al has 4 N (3 at 1.91 and 1 at 1.92 Å) [AlN₄ tetrahedron]. N has 4 Al (3 at 1.91 and 1 at 1.92 Å). The shortest Al–Al distance is 3.11 Å.", "Formation energy: −1.543 eV per atom, from fcc Al (space group Fm-3m) and N₂ molecules.", "Magnetism: no moments survive from a start with parallel spins.", "Band gap (BLYP): 4.21 eV, direct, at Γ."]}, "run_times": {"this_calculation": ["BLYP single point, 2 runs (4 atoms): 2 s (1,152 k-points) and 3 s (320 k-points, spin-polarised) on 4 vCPUs (Intel Xeon).", "BLYP relaxation (4 atoms, 320 k-points, 7 steps): 4 s on 4 vCPUs (Intel Xeon).", "BLYP single point with band energies, 2 runs (4 atoms, 320 k-points): 1 s (bands at 3 k-points) and 3 s (bands at 125 k-points) on 4 vCPUs (Intel Xeon).", "Together these used 52 vCPU-seconds."]}}